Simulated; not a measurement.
{"formula": "Cu3VTe4", "space_group": "P-43m", "property": "point defect", "of": {"defect": "F on Te's site"}, "method": {"name": "HSE06 supercell at one k-point, with the atoms held where r²SCAN+rVV10 left them after a search in PBEsol, and corrected for its size", "program": "VASP 6.6.1, with our DFT code for the band gap and the permittivities, and pydefect 0.10.1 for the correction", "known_error": "Twenty donors' levels were 0.13 eV from measured ones on average, but the eight deeper than 0.1 eV were 0.3 off and the worst 1.2."}, "notes": ["Charges from +1 to −1 were calculated, in a supercell of 48 atoms whose images lie 10.1 Å apart. There, at one mean-value k-point, away from Γ, VASP relaxed twelve defect structures with PBEsol, and then, with r²SCAN+rVV10, the best at each charge that the defect held. A relaxation stops, often at its first step in the second functional, once it is predicted to gain under 4 meV more in the first or 8 meV in the second, and that gain is counted. One that runs out of steps may have up to 50 meV left. The size correction (after Kumagai and Oba) uses a static permittivity of 11.4.", "Each charge's spin was chosen at a k-point that splits degenerate levels, and in PBEsol unless another came close there, so a higher one may be the true one. Only the nearest neighbours are listed, so longer bonds may be left out.", "The remaining notes are on the crystal's structure and ground state.", "r²SCAN+rVV10 puts Cu's and Ag's filled d levels too high, so such a compound's gap is typically 0.6 to 1.1 eV too narrow, and can close."], "caution": "Some of these results are doubtful; see the notes after them.", "values": {"host_band_gap_eV": 1.1, "stable_charges": null, "transition_levels": [{"charges": "0/-1", "above_valence_band_eV": null, "below_conduction_band_eV": null}]}, "structure": {"cell": {"a": 5.846}, "sites": [["Cu", "3c", 0, 0.5, 0.5], ["V", "1b", 0.5, 0.5, 0.5], ["Te", "4e", 0.2467, 0.2467, 0.2467]], "relaxed_in": "r²SCAN+rVV10", "starting_structure": "a calculated one from the Materials Project"}, "ground_state": {"method": "r²SCAN+rVV10", "program": "our DFT code", "energy_above_hull_meV_per_atom": 0, "magnetic_order": "none"}, "notes_on_the_results": {"notes": ["VASP then ran HSE06 on four of the defect's structures and on the perfect cell, with the atoms held. Those are the states that were stable in r²SCAN or might become so, and the hybrid hasn't tested any other charge. The valence-band top is the perfect cell's highest level, moved by r²SCAN's step from its k-point to the true top, and the gap of 1.1 eV is HSE06's by our DFT code. These values leave out spin–orbit coupling, which narrows the ground state's gap by 0.09 eV.", "As the Fermi level rises through the gap, the defect's charge seems to go from 0 to −1. (0/−1) isn't settled, and came out 0.44 eV above the valence-band top and 0.66 eV below the conduction-band bottom. No positive state was found to be stable in the gap (though the crossing (+1/0) lies only 0.24 eV inside the valence band).", "Counting from the valence-band top, the study from r²SCAN+rVV10's energies, in the same gap, has (+1/0) at 0.36 eV; (0/−1) at 0.74 eV.", "At a charge of 0, with one unpaired electron and 67% of the atoms' spin on six V, it has 1 V at 1.80 Å and 1 Cu at 2.74 Å, where Te had 3 Cu at 2.54 Å and 1 V at 2.56 Å (of which 2 Cu are now 2.81 Å away), and lies 0.8 Å off the site. At a charge of −1, with two unpaired electrons and 70% of the atoms' spin on six V, it has 1 V at 1.82 Å, where Te had 3 Cu at 2.54 Å and 1 V at 2.56 Å (of which 3 Cu are now 2.78 to 2.95 Å away), and lies 0.7 Å off the site.", "At a charge of 0 and −1 the host's own atoms have taken moments in the hybrid, which the runs without spin lack. That can make it far too stable, so these levels and energies can't be trusted."]}, "run_times": {"this_property": ["Our DFT code, r²SCAN single point, 2 runs (8 atoms): 5 s (54 k-points) and 9 s (256 k-points) on 4 vCPUs (Intel Xeon).", "Our DFT code, r²SCAN single point with band energies (8 atoms, 108 k-points, bands at 51 k-points): 8 s on 16 vCPUs (Intel Xeon).", "Our DFT code, r²SCAN single point with band energies, 2 runs (8 atoms): 7 s (108 k-points, bands at 44 k-points) and 7 s (5×5×5 k-mesh, bands at 4 k-points) on 4 vCPUs.", "Our DFT code, HSE06 single point with band energies (8 atoms, 5×5×5 k-mesh, bands at 4 k-points): 96 s on 16 vCPUs (AMD EPYC).", "Our DFT code, HSE06 single point (8 atoms, 5×5×5 k-mesh): 23 s on 16 vCPUs (AMD EPYC).", "Our DFT code, r²SCAN DFPT Γ-point phonons, permittivity and Born charges with their ground state (8 atoms, 108 k-points, further k-points of its own for the field's response): 1.8 min on 4 vCPUs (Intel Xeon 6975P-C).", "pydefect, finite-size charge corrections, 19 runs: 2 to 4 s each on 4 vCPUs, summing to 44 s.", "Its runs, timed or not, include those on the perfect crystal, and the semilocal search for the defect's structures."]}}